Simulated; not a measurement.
{"formula": "TlLuBeS3", "space_group": "Cmcm", "property": "Bader charges", "method": {"name": "r²SCAN, with Bader's analysis of the density", "program": "our DFT code", "known_error": "In our tests on over 100 crystals, our DFT code's and VASP's mean charges of an element differed by 0.01 e in the median, and by about 0.3 e at most, in perchlorates, where our DFT code's match a calculation with all the electrons."}, "notes": ["Sites are numbered by element in the order of the structure's list, and are given only where an element's atoms differ by 0.05 e or more.", "A Bader charge is not an oxidation state: in a salt it's usually smaller, and in an alloy it also counts how the atoms share the space.", "Our own script averages the atoms' charges, and gives any maximum of the density on a bond between two like atoms of a non-metal or metalloid to those atoms.", "The values leave out spin–orbit coupling.", "The remaining notes are on the crystal's structure and ground state.", "The gap in r²SCAN is typically 20 to 30% too narrow, by our tests.", "With spin–orbit coupling a gap in r²SCAN is usually too narrow, so it needn't be nearer the real one than the gap without."], "structure": {"cell": {"a": 3.772, "b": 14.336, "c": 10.195}, "sites": [["Tl", "4c", 0, 0.2533, 0.25], ["Lu", "4a", 0, 0, 0], ["Be", "4c", 0, 0.5387, 0.25], ["S", "4c", 0, 0.9487, 0.25], ["S", "8f", 0, 0.3823, 0.5776]], "relaxed_in": "r²SCAN", "starting_structure": "a calculated one from the Open Quantum Materials Database"}, "values": {"mean_charges_e": {"Tl": 0.69, "Lu": 1.98, "Be": 1.67, "S": -1.45}, "charges_of_unlike_sites_e": {"S1": -1.49, "S2": -1.42}, "mean_basin_volumes_Å3": {"Tl": 30.6, "Lu": 13.4, "Be": 2.2, "S": 30.6}}, "ground_state": {"method": "r²SCAN", "program": "our DFT code", "energy_above_hull_meV_per_atom": 60, "magnetic_order": "none"}, "run_times": {"this_property": ["Our DFT code, r²SCAN single point with Bader charges (12 atoms, 144 k-points): 41 s on 4 vCPUs (Intel Xeon)."]}}